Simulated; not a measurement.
{"formula": "ZrNiSn", "space_group": "F-43m", "property": "the elastic constants, and the bulk, shear and Young's moduli", "method": {"name": "small strains, starting from the crystal as relaxed in OFR2", "program": "VASP 6.6.1", "run_in": "OFR2", "as_run": ["VASP strained the relaxed crystal, in OFR2."], "in_general": "The cell is strained slightly along each independent direction, its atoms are relaxed, and the elastic constants are read from the stresses, in the ground state's own method and magnetic order. The moduli are Hill's means for a dense polycrystal at 0 K. They say how a perfect crystal gives at first, and nothing of when it yields or breaks. Our DFT code, VASP or ABINIT gives the forces and stresses, and our own scripts fit the constants to them. Outside our DFT code they also relax the atoms, and they correct VASP's stress for its cutoff."}, "notes": ["VASP strained the relaxed crystal, in OFR2."], "values": {"bulk_modulus_in_GPa": 129, "shear_modulus_in_GPa": 80, "Young's_modulus_in_GPa": 200}, "structure": {"cell": {"a": 6.09}, "sites": [["Zr", "4a", 0, 0, 0], ["Ni", "4c", 0.25, 0.25, 0.25], ["Sn", "4b", 0.5, 0.5, 0.5]], "relaxed_in": "OFR2", "starting_structure": "a calculated one from the Materials Project"}, "notes_on_the_results": {"notes": ["Elastic constants in GPa (atoms relaxed under strains of about 1%): C₁₁ = 253, C₁₂ = 66.8, C₄₄ = 72.9.", "A polycrystal, by Hill's mean: bulk modulus 129 GPa, shear modulus 80.4 GPa, Young's modulus 200 GPa, Poisson's ratio 0.24."]}, "run_times": {"this_calculation": ["The learned potential PET-OMat, finite-difference Hessian to precondition DFT's relaxation, 2 runs (3 atoms): 9 s each on 4 vCPUs (Intel Xeon).", "VASP, OFR2 relaxation in a fixed cell for the elastic constants, 2 runs (3 atoms, 1,024 k-points): 23 min (6 steps) and 47 min (8 steps) on 16 vCPUs.", "Together these used 19 vCPU-hours."]}}